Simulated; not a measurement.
{"formula": "ZnMnAsO6", "space_group": "P-31c", "property": "orbital make-up of the electronic states", "method": {"name": "r²SCAN+U (U = 1.7 eV on Mn), with Löwdin's projections of the states", "program": "our DFT code", "known_error": "In our tests on eleven compounds of Cr to Ni, VASP's U, which acts on other orbitals than our DFT code's, gave the d states 1 to 9 points more of the valence edge, in one made the lowest empty state another band's, and moved the d states' centre up by up to 0.4 eV and the anion's p down by up to 0.6 in the five where those were compared, while another choice of orbitals often changes a share by 10 to 60% of itself."}, "notes": ["Our DFT code projects the states on free atoms' orbitals, made orthogonal by Löwdin's method, and our own script averages over energy, so counts and shares are approximate.", "A shell's centre is the mean energy of the middle 80% of its filled states, over all its element's atoms, and its marks are the means around their 10% and 90% points. Its count includes its share of the bonds, so a formally empty shell has one too.", "What a shell has below the lowest energy that is counted, as in the 2s bands of N, O and F, is left out, so its count can be short.", "In our tests against measurement (in arXiv:1505.05245 and arXiv:2007.11150), r²SCAN put the d states of Zn and Cd 1.6 to 3.2 eV too high.", "Energies are from the Fermi level, and states are counted down to −12 eV, or −17 for Zn 3d and As 4s. A shell may have gaps between its marks, so its centre is a mean and needn't be a level. Weight in a distant band can pull a mark far out, and the centre too.", "The U lowers the filled states of the shell that it acts on and raises the empty ones, so these figures depend on its size.", "Densities of states are of both spins, and are converged to about 5%, except beside narrow peaks and in dips. Those at the Fermi level are averaged over about 0.1 eV, so beside a steep edge they take in its tail.", "The rest of the states lies in shells that aren't named, such as most elements' outer s, or in no orbital, as between the atoms. Most metals' empty p shells aren't projected on, so their neighbours' counts and shares take in part of that weight.", "The remaining notes are on the crystal's structure and ground state.", "r²SCAN+U can choose the wrong magnetic order, or give one to a crystal that really has none."], "caution": "The crystal's structure or ground state is in some doubt; see the notes after the results.", "values": {"filled_shells": {"Zn 3d": {"electrons_per_atom": 9.9, "centre_eV": -4.16, "lower_mark_eV": -5.3, "upper_mark_eV": -2.2}, "Mn 3d": {"electrons_per_atom": 4.8, "centre_eV": -3.99, "lower_mark_eV": -6.3, "upper_mark_eV": -1.4}, "As 4s": {"electrons_per_atom": 0.6, "centre_eV": -9.4, "lower_mark_eV": -9.7, "upper_mark_eV": -6.6}, "As 4p": {"electrons_per_atom": 1.1, "centre_eV": -5.66, "lower_mark_eV": -6.7, "upper_mark_eV": -3.0}, "O 2p": {"electrons_per_atom": 4.9, "centre_eV": -3.03, "lower_mark_eV": -6.3, "upper_mark_eV": -0.7}}, "states_at_the_fermi_level_per_eV_per_atom": 0.42, "mean_states_per_eV_per_atom_in_ranges_from_the_fermi_level": {"−1.5 to 0 eV": 0.71, "−0.3 to 0 eV": 0.44, "0 to 0.3 eV": 0.34, "0 to 1.5 eV": 0.075}, "shares_at_the_fermi_level_percent": {"O 2p": 90, "Mn 3d": 6, "Zn 3d": 2, "the rest": 1}, "states_at_the_fermi_level_per_eV_per_atom_of_its_element": {"Zn 3d": 0.068, "Mn 3d": 0.23, "As 4s": 0.001, "As 4p": 0.007, "O 2p": 0.56}}, "structure": {"cell": {"a": 4.853, "c": 8.722}, "sites": [["Zn", "2b", 0, 0, 0], ["Mn", "2c", "1/3", "2/3", 0.25], ["As", "2d", "2/3", "1/3", 0.25], ["O", "12i", 0.0088, 0.3633, 0.6352]], "relaxed_in": "r²SCAN+U (U = 1.7 eV on Mn)", "starting_structure": "a calculated one from the Alexandria database"}, "ground_state": {"method": "r²SCAN+U", "program": "our DFT code", "energy_above_hull_meV_per_atom": 101, "magnetic_order": "ferromagnetic"}, "notes_on_the_results": {"notes": ["Within 1.5 eV of the Fermi level the density of states, per eV and atom and averaged over about 0.1 eV, is highest (0.97) at −0.75 eV. Within 1.5 eV of the Fermi level it is lowest (0.000) at the upper end of that range.", "The remaining notes are on the crystal's structure and ground state.", "The electrons with a U may settle in several states, and this is the lowest that a search found in this cell.", "The crystal comes out as a metal with its U, which suits insulators: a U favours moments, and an order of charges or orbitals that would open a gap can be missed."]}, "run_times": {"this_property": ["Our DFT code, r²SCAN+U single point with density of states (18 atoms, 324 k-points, 2,048-point k-mesh for the density of states, spin-polarised): 53 s on 16 vCPUs (AMD EPYC)."]}}